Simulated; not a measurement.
{"formula": "CaNi4As2", "space_group": "P4_2/mnm", "property": "relaxed structure and formation energy", "method": {"name": "r²SCAN", "program": "dft", "known_error": "On compounds other than oxides and halides in our tests, it missed measured formation enthalpies by 0.06 eV per atom and volumes by 1.6% on average. Its competing phases and elements may have used any of our builds. Put on one zero, their energies agreed within 0.13 meV per atom in nine of ten, but about one magnetic run in fifty ended in another state."}, "notes": ["A learned potential took the relaxation's first steps, and DFT finished it. No distortion of lower symmetry was looked for, except any that an order of spins or orbitals brings, so the crystal may be unstable against one.", "The hull is built from a list of measured and predicted phases of these elements, in the same method. Most of those were relaxed by a learned potential and then loosely by DFT, which in a few left the potential's cell as it was.", "In our tests the cohesive energies of 22 transition metals missed by 0.4 eV per atom on average, and a compound carries its elements' errors in proportion.", "The states at the Fermi level are averaged over about 0.1 eV.", "The formation energy is relative to fcc Ca, ferromagnetic fcc Ni and black As (not its usual form).", "Our list of phases has no other structure of this formula, so none was compared."], "values": {"formation_energy_eV_per_atom": -0.531, "energy_above_hull_meV_per_atom": 16, "cohesive_energy_eV_per_atom": 4.31, "band_gap_eV": 0.0, "states_at_fermi_level_per_eV_per_atom": 0.7, "unenhanced_sommerfeld_coefficient_mJ_per_K2_per_mol_of_atoms": 1.65, "density_g_per_cm3": 7.22, "volume_Å3_per_atom": 13.94, "magnetic_order": "none", "dimensions_of_bonding": 3, "is_polar": false, "nearest_neighbours_Å": {"Ni–As": 2.37, "Ca–As": 2.87}, "neighbours": {"Ca": "6 As (2 at 2.87 and 4 at 2.93 Å) [CaAs₆ octahedron, angles 77 to 103°]", "Ni": "3 As (2 at 2.37 and 1 at 2.39 Å) and 6 Ni (5 at 2.59 and 1 at 2.69 Å)", "As": "6 Ni (4 at 2.37 and 2 at 2.39 Å) and 3 Ca (1 at 2.87 and 2 at 2.93 Å)"}, "shortest_distances_of_other_pairs_Å": {"Ca–Ni": 3.16, "Ca–Ca": 3.67}, "lowest_mixture_of_other_formulas": [{"formula": "Ca2Ni7As4", "space_group": "Pmn2_1", "share_of_atoms": 0.929, "formation_energy_eV_per_atom": -0.59, "structure_is_by_analogy": true}, {"formula": "Ni", "share_of_atoms": 0.071}], "energy_above_that_mixture_meV_per_atom": 16}, "structure": {"cell": {"a": 7.294, "c": 3.669}, "sites": [["Ca", "2a", 0, 0, 0], ["Ni", "8i", 0.1567, 0.5828, 0], ["As", "4f", 0.2783, 0.2783, 0]], "relaxed_in": "r²SCAN", "before_relaxation": {"source": "a calculated one, made by putting other elements into a structure from the Materials Project or the Crystallography Open Database and relaxing it with the learned potential PET-OMat", "space_group": "P4_2/mnm", "cell": {"a": 7.311, "c": 3.725}, "sites": [["Ca", "2a", 0, 0, 0], ["Ni", "8i", 0.1565, 0.5843, 0], ["As", "4f", 0.279, 0.279, 0]]}}, "notes_on_the_results": {"notes": ["Through its 6 As, Ca shares edges with 2 Ca and 12 Ni, and corners with 8 Ca (Ca–As–Ca 141°) and 12 Ni. Through its 3 As, Ni shares edges with 3 Ca and 1 Ni, and corners with 3 Ca and 13 Ni (Ni–As–Ni 66 to 147°).", "The relaxed crystal is itself among the listed phases, one from OQMD.", "No lower state came from starting with parallel or opposed spins."]}, "run_times": {"relaxation_and_ground_state": ["The learned potential PET-OMat, first guess at the structure, which DFT may not use (14 atoms): 8 s on 4 vCPUs (AMD EPYC).", "r²SCAN single point, 2 runs (14 atoms): 11 s (48 k-points, spin-polarised) and 25 s (448 k-points) on 4 vCPUs (AMD EPYC 9R45).", "r²SCAN relaxation, 2 runs (14 atoms): 45 s (448 k-points, 4 steps) and 1.8 min (192 k-points, 6 steps) on 4 vCPUs (Intel Xeon).", "r²SCAN single point, 10 runs (14 atoms, light settings): from 12 s (160 k-points) to 44 s (160 k-points, spin-polarised) on 4 vCPUs (AMD EPYC), summing to 4.1 min.", "r²SCAN single point (28 atoms, 96 k-points, spin-polarised, light settings): 20 s on 16 vCPUs (AMD EPYC).", "r²SCAN single point with band energies (14 atoms, 224 k-points, bands at 138 k-points): 24 s on 16 vCPUs (Intel Xeon).", "Together these used 41 vCPU-minutes."]}}